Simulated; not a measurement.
{"formula": "YScO3", "space_group": "Ibca", "property": "vacancy", "of": {"defect": "Y vacancy", "site": ["Y", "8d", 0.25, 0.0322, 0], "charge": 0}, "method": {"name": "r²SCAN supercell, relaxed in a fixed cell", "program": "dft", "known_error": "In 25 pure metals the vacancy's energy was 0.3 eV from the measured one on average and up to 1.1 eV off, and five vacancies other than O's in compounds with a gap were 0.2 to 1.1 eV too low; no alloy or metallic compound was checked, and of magnetic compounds only two oxides, whose O vacancies were 0.3 and 0.9 eV too high."}, "notes": ["It is in a supercell of 80 atoms that repeats every 10.2 Å.", "In the compound the chemical potential of Y is at most its element's, and wherever it is lower, the vacancy costs less by as much.", "Only the neutral defect was calculated, though in a crystal with a gap a charged one may cost less.", "An element's sites are numbered in the order in which the structure lists them.", "The remaining notes are on the crystal's structure and ground state.", "The gap in r²SCAN is typically 20 to 30% too narrow, by our tests."], "caution": "Some of these results are doubtful; see the notes after them.", "values": {"formation_energy_with_its_atom_put_in_its_element_eV": 13.03, "the_same_with_no_atom_moved_eV": 15.15, "element_as": "hcp Y (space group P6_3/mmc, ferromagnetic in r²SCAN, unlike the real metal; the moments lower that metal by about 40 meV per Y atom)", "change_of_net_moment_muB": 1.0}, "structure": {"cell": {"a": 10.187, "b": 10.213, "c": 10.293}, "sites": [["Y", "8d", 0.25, 0.0322, 0], ["Y", "8e", 0, 0.25, 0.0361], ["Sc", "8b", 0.25, 0.25, 0.25], ["Sc", "8c", 0.4626, 0, 0.25], ["O", "16f", 0.1098, 0.1505, 0.8744], ["O", "16f", 0.1163, 0.1082, 0.1616], ["O", "16f", 0.1577, 0.1224, 0.6182]], "relaxed_in": "r²SCAN", "starting_structure": "an ordered model of a disordered alloy, made by putting other elements into a structure from the Materials Project or the Crystallography Open Database and relaxing it with the learned potential PET-OMat"}, "ground_state": {"method": "r²SCAN", "program": "dft", "energy_above_hull_meV_per_atom": 38, "magnetic_order": "none"}, "notes_on_the_results": {"notes": ["Of the sites that DFT relaxed, the cheapest is Y1.", "Relaxing moves the nearest atoms: 6 O by between 0.25 Å inwards and 0.32 Å outwards. That counts only the distance from the site, and the whole move is up to 0.91 Å. The distances that shorten by 0.4 Å or more, to under 3.6 Å, are 1 O–O from 3.08 to 1.33 Å, 2 O–Y from 4.05 to 3.31 Å, 2 O–Y from 3.85 to 3.33 Å, 2 O–Sc from 4.12 to 3.36 Å and 2 O–O from 3.45 to 3.03 Å.", "The crystal's gap in r²SCAN is 4.54 eV, and the vacancy leaves 1.0 empty states in it, about 1.2 eV above the valence band. Its filled levels lie up to about 0.2 eV above the valence band.", "Many real oxides, nitrides and halides trap a hole on one or two anions beside a cation's vacancy, and a functional without exact exchange tends to spread it. So such a vacancy's empty levels may lie much deeper in the gap, and nothing here shows that it is a shallow acceptor.", "A learned potential (PET-OMat) gave DFT its first guesses. It also pushed the atoms around this vacancy to look for other minima, and found six low ones, of which DFT took the three lowest. One of those led DFT to the form that counts. Such a search can miss a still lower one. Eight further starting structures for DFT had a new bond between two of the vacancy's anions. Those gave no clearly lower form. Also relaxed: Y2 from a pushed guess, 0.57 eV higher (its largest move is O's 0.85 Å, its shortest new contact is O–O at 1.33 Å and its highest filled level lies about 0.5 eV above the valence band); Y1 from another pushed guess, 0.87 eV higher (its largest move is O's 0.98 Å, its shortest new contact is O–O at 1.33 Å and its highest filled level lies about 0.3 eV above the valence band); Y2 from another pushed guess, 0.95 eV higher (its largest move is O's 1.42 Å, its shortest new contact is O–O at 1.34 Å and its highest filled level lies about 0.3 eV above the valence band); Y2 from another pushed guess, 1.09 eV higher; Y2 from its first guess, 1.11 eV higher; Y1 from a starting structure with bonded anions, 1.15 eV higher; Y1 from another pushed guess, 1.18 eV higher; Y2 from another pushed guess, 1.24 eV higher; Y1 from its first guess, 1.32 eV higher.", "The remaining notes are on the crystal's structure and ground state.", "Another structure of this formula, one from the Materials Project in space group Pnma, lies 23 meV per atom below the crystal."]}, "run_times": {"this_property": ["The learned potential PET-OMat, relaxations of a supercell with a vacancy (79 atoms, 2 defect positions): 76 s on 16 vCPUs (AMD EPYC).", "r²SCAN relaxation in a fixed cell, 37 runs (8 k-points): from 29 s (79 atoms, 5 steps) to 3.5 min (79 atoms, spin-polarised, 13 steps) on 16 vCPUs, summing to 56 min.", "r²SCAN single point, 43 runs: from 14 s (40 atoms, 54 k-points) to 91 s (79 atoms, 3×3×3 k-mesh, spin-polarised) on 16 vCPUs (AMD EPYC), summing to 38 min.", "r²SCAN single point (40 atoms, 16 k-points): 12 s on 4 vCPUs (AMD EPYC 9R45).", "Together these used 25 vCPU-hours.", "Its runs, timed or not, include those on the perfect crystal, but not any shared ones behind its element's energy."]}}